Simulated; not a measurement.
{"formula": "LiGeS", "space_group": "P-3m1", "property": "relaxed structure and formation energy", "method": {"name": "r²SCAN", "program": "dft", "known_error": "On compounds other than oxides and halides in our tests, it missed measured formation enthalpies by 0.06 eV per atom and volumes by 1.6% on average. Its competing phases and elements may have used any of our builds. Put on one zero, their energies agreed within 0.13 meV per atom in nine of ten, but about one magnetic run in fifty ended in another state."}, "notes": ["A learned potential took the relaxation's first steps, and DFT finished it. No distortion of lower symmetry was looked for, except any that an order of spins or orbitals brings, so the crystal may be unstable against one.", "The hull is built from a list of measured and predicted phases of these elements, in the same method. Most of those were relaxed by a learned potential and then loosely by DFT, which in a few left the potential's cell as it was.", "The formation energy is relative to bcc Li, diamond Ge and orthorhombic S₈.", "Our list of phases has no other structure of this formula, so none was compared."], "caution": "Some of these results are doubtful; see the notes after them.", "structure": {"cell": {"a": 4.1, "c": 8.324}, "sites": [["Li", "2d", "1/3", "2/3", 0.1275], ["Ge", "2d", "1/3", "2/3", 0.5476], ["S", "2d", "1/3", "2/3", 0.8158]], "relaxed_in": "r²SCAN", "before_relaxation": {"source": "a calculated one from the Alexandria database", "space_group": "P-3m1", "cell": {"a": 4.165, "c": 8.362}, "sites": [["Li", "2d", "1/3", "2/3", 0.1299], ["Ge", "2d", "1/3", "2/3", 0.5477], ["S", "2d", "1/3", "2/3", 0.8171]]}}, "values": {"formation_energy_eV_per_atom": -0.852, "energy_above_hull_meV_per_atom": 57, "cohesive_energy_eV_per_atom": 3.66, "band_gap_eV": 0.0, "states_at_fermi_level_per_eV_per_atom": 0.004, "unenhanced_sommerfeld_coefficient_mJ_per_K2_per_mol_of_atoms": 0.008, "density_g_per_cm3": 3.06, "volume_Å3_per_atom": 20.2, "magnetic_order": "none", "dimensions_of_bonding": 3, "is_polar": false, "nearest_neighbours_Å": {"Ge–S": 2.23, "Li–S": 2.41}, "neighbours": {"Li": "4 S (3 at 2.41 and 1 at 2.59 Å) [LiS₄ tetrahedron, angles 101 to 116°]", "Ge": "1 S at 2.23 Å and 3 Ge at 2.50 Å", "S": "1 Ge at 2.23 Å and 4 Li (3 at 2.41 and 1 at 2.59 Å) [SGeLi₄ trigonal bipyramid]"}, "shortest_distances_of_other_pairs_Å": {"Li–Li": 3.18, "Li–Ge": 3.5}, "lowest_mixture_of_other_formulas": [{"formula": "Li4GeS4", "space_group": "Pnma", "share_of_atoms": 0.75, "formation_energy_eV_per_atom": -1.211, "structure_is_from": "the Materials Project"}, {"formula": "Ge", "share_of_atoms": 0.25}], "energy_above_that_mixture_meV_per_atom": 57}, "notes_on_the_results": {"notes": ["The states at the Fermi level are averaged over about 0.1 eV. The mesh of k-points doesn't resolve so few, so they and the Sommerfeld coefficient are only rough.", "Through its 4 S, Li shares edges with 3 Li, and corners with 6 Li (Li–S–Li 116°). That count leaves out Ge.", "The relaxed crystal is itself among the listed phases, one from Alexandria.", "No moments survive from a start with parallel spins.", "Any gap is under 0.05 eV, as the valence and conduction bands touch or nearly do. They are at most 0.02 eV apart.", "Its bands, in r²SCAN, touch or overlap only slightly, and that functional can close a real gap."]}, "run_times": {"relaxation_and_ground_state": ["The learned potential PET-MAD, first guess at the structure, which DFT may not use (6 atoms): 11 s on 4 vCPUs (AMD EPYC).", "r²SCAN single point, 4 runs (6 atoms): from 6 s (375 k-points, light settings) to 10 s (108 k-points, spin-polarised) on 4 vCPUs (Intel Xeon), summing to 32 s.", "r²SCAN relaxation, 2 runs (6 atoms): 11 s (196 k-points, 5 steps) and 11 s (405 k-points, 2 steps) on 4 vCPUs (Intel Xeon).", "r²SCAN single point with band energies, 2 runs (6 atoms, 450 k-points): 8 s (bands at 14 k-points) and 19 s (bands at 202 k-points) on 4 vCPUs (Intel Xeon).", "r²SCAN single point with band energies (6 atoms, 450 k-points, bands at 798 k-points): 10 s on 16 vCPUs (Intel Xeon).", "Together these used 8.8 vCPU-minutes."]}}